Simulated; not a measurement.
{"formula": "Fe7Co", "space_group": "Im-3m", "property": "optical response and colour of a metal", "method": {"name": "r²SCAN", "program": "dft", "known_error": "In our tests on 21 metals, its reflectance near 633 nm missed the measured one by 4 percentage points in the median, but by 19 to 28 in copper, TiN and AuAl₂, and in an earlier test by 38 in VN."}, "notes": ["The spectrum is that of independent particles, without local fields or spin–orbit coupling. The free electrons' damping isn't calculated, but taken as 0.1 eV. The transitions between bands are smeared by 0.1 eV, and their lifetimes, which would smooth peaks and dips, are left out.", "A reflectance is a flat surface's at normal incidence, and the colour is that of its mirror reflection in daylight. They and ε are means over polarisations. The film is free-standing and has that mean ε, and the sunlight is AM1.5G. The sphere is far smaller than the wavelength, and a value for a range is a mean over photon energy.", "These are the figures of the magnetic order that is given, and can change much with that order. The plasma energy and colour can be far off if the moments are false.", "The lowest plasmon is taken as the first energy at which ε₁ rises through zero with an ε₂ under 2, or under 5 if that zero is sharp. The strongest peak of energy loss can lie far higher.", "The remaining notes are on the crystal's structure and ground state.", "r²SCAN puts the magnetic metals Cr, Fe and Co too low in energy beside many of their compounds, so one that has been made can seem unstable, most of all where that element is among its competing phases.", "r²SCAN can give a metal moments that are too large, or that the real one lacks, and can choose the wrong order."], "structure": {"cell": {"a": 5.694}, "sites": [["Fe", "6b", 0, 0.5, 0.5], ["Fe", "8c", 0.25, 0.25, 0.25], ["Co", "2a", 0, 0, 0]], "relaxed_in": "r²SCAN", "starting_structure": "a calculated one from the Materials Project"}, "values": {"unscreened_plasma_energy_of_free_electrons_eV": 6.21, "lowest_plasmon_eV": 7.08, "interband_onset_eV": null, "reflectance_percent": {"450 nm": 53, "550 nm": 51, "633 nm": 53, "650 nm": 54}, "permittivity_at_633_nm": {"ε1": -0.76, "ε2": 18}, "interband_ε2": {"0.5 eV": 22, "0.75 eV": 22, "1 eV": 18, "1.25 eV": 22, "1.5 eV": 21, "2 eV": 18, "3 eV": 15, "5 eV": 6.0}, "plasmonic_quality_−ε1/ε2_at_633_nm": 0.04, "colour_CIELAB": {"L*": 77, "a*": 1, "b*": 0, "C*": 1}, "sunlight_absorbed_by_an_opaque_piece_percent": 39, "daylight_through_a_10_nm_film_percent": 24, "absorption_of_a_small_sphere_in_water_um2_per_um3": {"400 to 700 nm": 14, "700 to 1350 nm": 6.1}, "mean_interband_ε2_from_800_to_2500_nm": 21}, "ground_state": {"method": "r²SCAN", "program": "dft", "energy_above_hull_meV_per_atom": 8, "magnetic_order": "ferromagnetic"}, "notes_on_the_results": {"notes": ["The mean ε₁ first rises through zero at 2.05 eV, but with an ε₂ of 18 that is too damped to count as a plasmon. The lowest zero that is sharp, or has little loss, is the plasmon at 7.08 eV.", "Up to 8 eV, the mean ε₂ of the transitions between bands has a local peak of 6.3 at 7.6 eV. It is already over 1 at 0.3 eV, the lowest energy that is looked at, so no onset is given. A clear window, in which it stays under 1 just above the plasmon, is looked for only where the plasmon lies under 5 eV.", "The absorption of a small sphere of it in water has no strong, clear peak between 0.5 and 5 eV, but rises to 79 μm² per μm³ by 5 eV. The sphere's plasmon needs ε₁ near −3.5 and a small ε₂."]}, "run_times": {"this_property": ["r²SCAN single point with independent-particle optics (8 atoms, 10×10×10 k-mesh, 71 empty bands, spin-polarised): 30 min on 4 vCPUs (AMD EPYC)."]}}